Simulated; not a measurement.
{"material": "amorphous Ta₀.₆Ti₀.₄O₂.₃ on InGaAs₂", "family": "amorphous insulators on silicon, germanium and other cubic channels", "design": {"channel": "InGaAs2", "host": "Ta", "guest": "Ti", "share": 0.4, "nitrogen": 0}, "what": "one cell of amorphous Ta₀.₆Ti₀.₄O₂.₃", "formula": "Ta18Ti12O69", "method": "Quenched from the melt with the learned potential PET-MAD, which also gave the vibrations, and relaxed with its cell in r²SCAN (our DFT code). The gap with vibrations is from one snapshot, so its difference from the gap at rest is noisy. A gap is at Γ. It passes over one filled level for every 20 anions, and up to as many empty ones that are spread over fewer than ten atoms. The optical permittivity is from r²SCAN in VASP.", "check_against_measurements": {"summary": "This method failed its check, against internal photoemission from one group on 12 channels and photoemission from seven groups on silicon. Between channels, a change in the insulator's conduction edge over the channel's valence edge was 0.68 eV off (root mean square), where 0.5 was allowed and predicting no change gives 0.70. A change of insulator was 0.69 eV off for electrons, against 0.64, and 0.87 for holes, against 0.92. Without silica, both were about twice as far off as predicting no change. Against internal photoemission, the conduction edges of insulators other than silica lay 0.5 eV too low on silicon, on average, and 0.5 eV too high on germanium. Barriers for holes were 0.7 eV too high on average, and Al₂O₃'s and HfO₂'s on silicon 0.9 to 2.3 eV too high. Nine of the alloy channels weren't compared, SiGe among them. The channel's gap, which the barrier for electrons subtracts, is unchecked, as are the density, the permittivity and the bonds.", "properties": {}}, "caveats": ["By our own rule, a cell is partly crystallised if its cations' strongest Bragg peak is over half a perfect crystal's. Glassy ones have 0.15 to 0.4 of it, and some lie between.", "The hybrid's gaps of these glasses can miss those of real films by about 2 eV either way. Silica's is 9.9 eV against a measured 8.9 (Afanas'ev and Stesmans, 2000)."], "quench_ps": 14.1, "partly_crystallised": false, "density_g_cm3": 5.464, "optical_permittivity_zz": 3.946, "gap_ev": {"r2scan": 3.75, "hse06": 4.96, "dielectric_dependent_pbe0": 5.764, "dielectric_dependent_pbe0_with_vibrations": 5.311}, "cations": {"Ta": {"anions_around": 5.222, "median_bond_angstrom": 1.93}, "Ti": {"anions_around": 5.25, "median_bond_angstrom": 1.917}}, "largest_force_left_ev_angstrom": 0.542, "structure_from_learned_potential": {"lattice_angstrom": [[11.352, 0.0, 0.0], [0.0, 11.352, 0.0], [0.0, 0.0, 11.352]], "sites_fractional": [["Ta", 0.3112, 0.833, 0.1852], ["Ta", 0.1484, 0.7293, 0.4253], ["Ta", 0.846, 0.2295, 0.2704], ["Ti", 0.9477, 0.4339, 0.0319], ["Ti", 0.5515, 0.7917, 0.9976], ["O", 0.823, 0.563, 0.2917], ["O", 0.0917, 0.8932, 0.3851], ["Ta", 0.7302, 0.9726, 0.9344], ["O", 0.009, 0.6643, 0.3774], ["O", 0.151, 0.8024, 0.118], ["O", 0.2582, 0.6877, 0.751], ["O", 0.8737, 0.3938, 0.6509], ["O", 0.4656, 0.5331, 0.4296], ["Ta", 0.8805, 0.2601, 0.5599], ["O", 0.7673, 0.0542, 0.788], ["O", 0.8997, 0.6429, 0.5853], ["O", 0.557, 0.0763, 0.8511], ["O", 0.9338, 0.9331, 0.5562], ["O", 0.8136, 0.8163, 0.3955], ["O", 0.5072, 0.9589, 0.6354], ["O", 0.8732, 0.327, 0.4098], ["O", 0.9287, 0.7024, 0.8002], ["Ta", 0.9335, 0.9411, 0.3915], ["O", 0.518, 0.4998, 0.8729], ["Ti", 0.5517, 0.5788, 0.5582], ["O", 0.0889, 0.7609, 0.588], ["Ti", 0.4052, 0.6105, 0.8229], ["Ti", 0.8208, 0.6654, 0.9411], ["O", 0.9637, 0.1582, 0.1849], ["O", 0.3543, 0.5147, 0.1908], ["O", 0.8308, 0.0817, 0.0126], ["O", 0.9446, 0.6759, 0.0493], ["O", 0.2052, 0.3468, 0.7461], ["O", 0.2198, 0.5858, 0.4916], ["O", 0.0738, 0.1473, 0.8568], ["Ti", 0.6414, 0.4523, 0.789], ["Ti", 0.7226, 0.5067, 0.1819], ["O", 0.6853, 0.2984, 0.8244], ["O", 0.9751, 0.4931, 0.8836], ["O", 0.6121, 0.9372, 0.0488], ["Ti", 0.4969, 0.5178, 0.2736], ["O", 0.032, 0.2026, 0.6109], ["O", 0.2936, 0.8497, 0.5405], ["O", 0.6267, 0.8553, 0.8424], ["Ta", 0.4492, 0.9052, 0.4762], ["Ta", 0.9323, 0.5438, 0.7295], ["Ti", 0.4208, 0.0585, 0.7683], ["O", 0.3232, 0.9295, 0.7784], ["Ta", 0.5374, 0.1405, 0.317], ["O", 0.4984, 0.1952, 0.6713], ["O", 0.946, 0.2887, 0.979], ["Ta", 0.3162, 0.1382, 0.0549], ["O", 0.8938, 0.1041, 0.3983], ["O", 0.0842, 0.5158, 0.6707], ["O", 0.7952, 0.5146, 0.0317], ["O", 0.5347, 0.7728, 0.5038], ["O", 0.3319, 0.1344, 0.8907], ["Ti", 0.9473, 0.8143, 0.6677], ["Ti", 0.6597, 0.1654, 0.747], ["O", 0.6009, 0.445, 0.6358], ["O", 0.3313, 0.3137, 0.0507], ["O", 0.3816, 0.5196, 0.6706], ["O", 0.2872, 0.1268, 0.6547], ["O", 0.5458, 0.6709, 0.7019], ["O", 0.6055, 0.6175, 0.2198], ["Ta", 0.238, 0.4781, 0.6127], ["O", 0.2813, 0.3388, 0.523], ["Ta", 0.4011, 0.2227, 0.5392], ["O", 0.8453, 0.3643, 0.1773], ["O", 0.0669, 0.8897, 0.7549], ["O", 0.7419, 0.1888, 0.5977], ["O", 0.6909, 0.1693, 0.2566], ["O", 0.3839, 0.0935, 0.4436], ["O", 0.5188, 0.2684, 0.4261], ["O", 0.1006, 0.4508, 0.0965], ["O", 0.4365, 0.7596, 0.1181], ["O", 0.2943, 0.5434, 0.9331], ["O", 0.7657, 0.8199, 0.6578], ["Ta", 0.9965, 0.1307, 0.016], ["Ta", 0.2155, 0.8316, 0.6968], ["Ta", 0.2638, 0.4594, 0.0667], ["O", 0.3801, 0.9012, 0.3191], ["O", 0.6034, 0.4034, 0.2311], ["O", 0.6921, 0.6014, 0.486], ["O", 0.3144, 0.9749, 0.0909], ["O", 0.576, 0.9995, 0.3889], ["O", 0.4363, 0.1484, 0.1888], ["O", 0.4358, 0.7432, 0.8955], ["Ta", 0.9942, 0.8343, 0.0818], ["Ta", 0.8359, 0.6576, 0.4273], ["O", 0.2524, 0.7172, 0.2989], ["Ta", 0.1527, 0.1986, 0.7268], ["O", 0.035, 0.9683, 0.9937], ["Ti", 0.6152, 0.8202, 0.6832], ["O", 0.9283, 0.8987, 0.2156], ["O", 0.7662, 0.5563, 0.8039], ["O", 0.1588, 0.1591, 0.0808], ["O", 0.6725, 0.6921, 1.0], ["O", 0.8392, 0.8474, 0.962]]}, "structure_after_r2scan": {"lattice_angstrom": [[10.698, 0.712, 0.154], [0.712, 12.143, 0.555], [0.154, 0.555, 11.619]], "sites_fractional": [["Ta", 0.3116, 0.8418, 0.1966], ["Ta", 0.1392, 0.7244, 0.4377], ["Ta", 0.8251, 0.2339, 0.2854], ["Ti", 0.955, 0.4243, 0.0467], ["Ti", 0.5443, 0.8, 0.9829], ["O", 0.8239, 0.5667, 0.3228], ["O", 0.0592, 0.8821, 0.3814], ["Ta", 0.7303, 0.0031, 0.914], ["O", 0.0049, 0.6691, 0.3818], ["O", 0.1528, 0.8146, 0.1348], ["O", 0.2802, 0.7423, 0.7666], ["O", 0.9833, 0.4291, 0.6079], ["O", 0.4765, 0.5112, 0.4367], ["Ta", 0.9561, 0.2894, 0.5652], ["O", 0.7921, 0.046, 0.761], ["O", 0.8997, 0.6559, 0.5977], ["O", 0.5692, 0.0766, 0.8035], ["O", 0.8795, 0.9115, 0.5435], ["O", 0.7794, 0.8058, 0.3902], ["O", 0.4895, 0.9652, 0.6219], ["O", 0.9239, 0.2808, 0.4106], ["O", 0.8978, 0.6943, 0.8009], ["Ta", 0.8884, 0.9303, 0.3798], ["O", 0.54, 0.4908, 0.8664], ["Ti", 0.5371, 0.5598, 0.5718], ["O", 0.0908, 0.7729, 0.5916], ["Ti", 0.408, 0.6099, 0.8353], ["Ti", 0.8611, 0.6602, 0.9637], ["O", 0.924, 0.1626, 0.1715], ["O", 0.3779, 0.4422, 0.198], ["O", 0.7988, 0.1095, 0.9888], ["O", 0.9693, 0.7087, 0.053], ["O", 0.206, 0.3227, 0.7443], ["O", 0.2027, 0.5787, 0.5118], ["O", 0.0522, 0.1619, 0.855], ["Ti", 0.6538, 0.412, 0.7872], ["Ti", 0.7527, 0.4922, 0.2234], ["O", 0.6579, 0.2629, 0.8225], ["O", 0.9636, 0.5244, 0.9119], ["O", 0.594, 0.9415, 0.9962], ["Ti", 0.5106, 0.442, 0.3071], ["O", 0.0918, 0.1846, 0.6127], ["O", 0.2788, 0.8901, 0.5436], ["O", 0.4932, 0.8689, 0.8187], ["Ta", 0.43, 0.9323, 0.4621], ["Ta", 0.9401, 0.549, 0.7378], ["Ti", 0.4318, 0.0126, 0.7651], ["O", 0.2399, 0.9949, 0.7441], ["Ta", 0.5214, 0.1355, 0.2953], ["O", 0.5794, 0.2084, 0.5823], ["O", 0.9222, 0.3095, 0.975], ["Ta", 0.3049, 0.1294, 0.0436], ["O", 0.8518, 0.0845, 0.3737], ["O", 0.1174, 0.5386, 0.7362], ["O", 0.8179, 0.5406, 0.0745], ["O", 0.5289, 0.8019, 0.5086], ["O", 0.3216, 0.1136, 0.8828], ["Ti", 0.9135, 0.8132, 0.6692], ["Ti", 0.6835, 0.1695, 0.711], ["O", 0.607, 0.4311, 0.6368], ["O", 0.342, 0.2901, 0.0188], ["O", 0.3756, 0.518, 0.6819], ["O", 0.3582, 0.1524, 0.6635], ["O", 0.5241, 0.6635, 0.6966], ["O", 0.5868, 0.5424, 0.2125], ["Ta", 0.2359, 0.4675, 0.635], ["O", 0.2982, 0.3517, 0.5332], ["Ta", 0.4173, 0.227, 0.5258], ["O", 0.8763, 0.3661, 0.1902], ["O", 0.0191, 0.8809, 0.7519], ["O", 0.8192, 0.247, 0.6408], ["O", 0.6718, 0.181, 0.2358], ["O", 0.3847, 0.1087, 0.4368], ["O", 0.4792, 0.2791, 0.3639], ["O", 0.1173, 0.4264, 0.0987], ["O", 0.4577, 0.782, 0.1293], ["O", 0.3002, 0.5302, 0.939], ["O", 0.7262, 0.8208, 0.6881], ["Ta", 0.9684, 0.1498, 0.0107], ["Ta", 0.1903, 0.8604, 0.6913], ["Ta", 0.2881, 0.4285, 0.0652], ["O", 0.3599, 0.9242, 0.3158], ["O", 0.6877, 0.3688, 0.3164], ["O", 0.6816, 0.609, 0.5116], ["O", 0.2989, 0.9771, 0.0931], ["O", 0.5793, 0.9973, 0.3709], ["O", 0.4254, 0.1278, 0.1696], ["O", 0.4508, 0.6917, 0.9366], ["Ta", 0.9867, 0.8602, 0.0834], ["Ta", 0.8269, 0.6609, 0.4424], ["O", 0.2708, 0.7339, 0.3286], ["Ta", 0.1885, 0.1728, 0.7543], ["O", 0.0344, 0.9948, 0.0143], ["Ti", 0.5686, 0.81, 0.671], ["O", 0.8926, 0.9025, 0.2099], ["O", 0.8026, 0.471, 0.7747], ["O", 0.1407, 0.1759, 0.0705], ["O", 0.6946, 0.724, 0.9693], ["O", 0.8525, 0.8869, 0.956]]}, "run_times": ["r²SCAN and HSE06 on the channel's crystal in our DFT code (8 atoms): 279 s on 16 vCPUs (AMD EPYC).", "melt, quench and vibrations of the glass with PET-MAD, 6 runs (99 atoms): 1,526 to 2,087 s each on 4 vCPUs (AMD EPYC).", "r²SCAN relaxation of the glass in our DFT code, 6 runs (99 atoms): 142 to 1,364 s each on 16 vCPUs (AMD EPYC, Intel Xeon).", "levels of the glass in our DFT code, once with HSE06 and twice with dielectric-dependent PBE0, 6 runs (99 atoms): 264 to 452 s each on 16 vCPUs (AMD EPYC, Intel Xeon).", "melt and quench of the insulator on the channel with PET-MAD, 10 runs (232 atoms): 545 to 1,376 s each on 16 vCPUs (AMD EPYC, Intel Xeon).", "r²SCAN relaxation of the stack in our DFT code, 10 runs (232 atoms): 295 to 600 s each on 16 vCPUs (AMD EPYC, Intel Xeon)."]}